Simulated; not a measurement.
{"formula": "RbNa2MnH6", "space_group": "P2_1/c", "property": "band gap", "method": {"name": "HSE06, without phonons or spin–orbit coupling", "program": "dft", "known_error": "In our tests on 44 magnetic insulators of 3d metals, HSE06 missed the measured gap, mostly an edge of absorption, by 0.7 eV on average, and was usually too wide."}, "notes": ["Whether the gap is direct is judged in the zone of the magnetic cell, which is twice as large as the crystal's primitive cell and folds its bands.", "Excitations within a partly filled d shell can absorb light far below this gap.", "The remaining notes are on the crystal's structure and ground state.", "r²SCAN can choose the wrong magnetic order, or give one to a crystal that really has none."], "values": {"band_gap_eV": 2.61, "gap_type": "indirect", "least_direct_gap_eV": 2.65}, "structure": {"cell": {"a": 5.703, "b": 5.624, "c": 9.74, "beta": 124.95}, "sites": [["Rb", "2a", 0, 0, 0], ["Na", "4e", 0.2782, 0.0711, 0.7692], ["Mn", "2d", 0.5, 0, 0.5], ["H", "4e", 0.1657, 0.0539, 0.3393], ["H", "4e", 0.3938, 0.6087, 0.1134], ["H", "4e", 0.4996, 0.7736, 0.9397]], "relaxed_in": "r²SCAN", "starting_structure": "a calculated one from the Alexandria database"}, "ground_state": {"method": "r²SCAN", "program": "dft", "energy_above_hull_meV_per_atom": 49, "band_gap_eV": 0.81, "magnetic_order": "antiferromagnetic"}, "run_times": {"this_property": ["HSE06 single point (40 atoms, 16 k-points, spin-polarised): 48 s on 32 vCPUs (Intel Xeon)."]}}